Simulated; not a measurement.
{"material": "amorphous SiO₂/largely crystalline HfO₂ with an oxide layer of 75% Li and 25% Sc", "family": "dipole layers between amorphous silica and largely crystalline hafnia", "design": {"dopant": "Li", "codopant": "Sc", "share": 25}, "added_cations_1e14_per_cm2": {"Li": 5.44, "Sc": 1.81}, "method": "Learned potentials made this structure. NEP89 quenched the two films, and PET-MAD relaxed them, and then, with every mass set to 25 u, melted the middle of the stack at 5000 K, held it at 3200 K for 4.5 ps, cooled it to 1400 K in 9 ps and then to 100 K, and relaxed it. r²SCAN at 500 eV (PAW, Γ point, dipole correction) then relaxed it for up to 12 steps, towards 0.12 eV/Å. Atoms tagged 0 stayed where the potentials put them, and those tagged 2 moved as one body. The undoped stacks' and crystalline oxides' values were calculated beforehand in the DFT code, with the same PAW files. A threshold shift is the vacuum step of a blank, which is the same stack with a layer of HfO₂, less this stack's.", "check_against_measurements": "This method missed its check: for six elements, differences between mean shifts were 0.32 V off, where 0.25 was allowed and predicting no change gives 0.44. That supports a large change's direction, and not its size. The other quantities are unchecked. No measured shift was compared for Li. Measured with Sc alone, in other stacks: −0.05 V for a whole film of its oxide, with fixed charge taken out (Adachi et al., ECS Transactions 11(4), 157, 2007).", "limits": "There is no silicon channel, gate metal or fixed charge, and the layer was put at the interface by hand. The potentials have no explicit long-range electrostatics. PET-MAD's energies favour large dipoles more than r²SCAN's do, so it probably exaggerates differences between layers. The slab's free faces can set its gap. The melt's height is fixed by an assumed volume for each oxide, which the added thickness mostly repeats.", "note": "This is one small glass. Its step scatters from glass to glass by 0.6 to 1.2 V, depending on the layer, so only the mean of many is a prediction. A state's shares are as the DFT code divides it among the atoms, and another division would give other shares.", "zero_of_the_shifts": "The blank only adds HfO₂ to HfO₂, which should shift nothing, yet its vacuum step lies 0.26 ± 0.05 V from that of the stack with no layer, for an unknown cause. So the zero of these shifts is unsure by about that much, and those from the blank were mostly more negative than the measured ones.", "threshold_shift_of_all_cells_V": {"mean": -0.676, "standard_error": 0.066, "cells": 127, "mean_from_the_stack_with_no_layer": -0.414}, "r2SCAN": {"vacuum_step_hafnia_less_silica_eV": -1.141, "slab_gap_eV": 4.299, "highest_filled_state_shares": {"O": 0.93, "Si": 0.04, "Hf": 0.0, "Li": 0.02, "Sc": 0.0}, "lowest_empty_state_shares": {"O": 0.39, "Si": 0.0, "Hf": 0.6, "Li": 0.0, "Sc": 0.01}, "threshold_shift_V": 0.225, "largest_force_left_eV_per_angstrom": 0.104, "dopants": {"Li": {"effective_coordination_number": 3.22, "oxygen_bond_angstrom": 1.999, "share_of_its_oxygens_on_Si": 0.53, "share_of_its_oxygens_on_Hf": 0.74}, "Sc": {"effective_coordination_number": 5.16, "oxygen_bond_angstrom": 2.109, "share_of_its_oxygens_on_Si": 0.67, "share_of_its_oxygens_on_Hf": 0.58}}, "Si_O_Si_bridges": 39, "oxygens_on_one_Si": 18, "O_O_bonds": 0}, "structure_from_the_learned_potentials": {"cell_angstrom": [10.5, 10.5, 28.0], "elements": "O O O O O O O O O O Si O O Si O Si O Si Si Si O O Si O Si Si O O O O O O O O O Si Si Si Si O O O O Si Si Si Si O O O O O O Si O Si Si Si O Si Si O O O Si O O O O O O O O O Hf O O Hf O O O O Hf Hf O Hf Hf O O O O O O O Hf Hf Hf O O O Hf O O O O Hf O O O O O Hf Hf O O O O Hf O O O Hf Hf O O Hf Hf O O O Hf O Hf O O Hf Hf O Hf O Hf O O O O Li O Sc Li O Li Sc Li Li O O O Li", "tags": "11111101011001100110110011000111111010000000110010101101010001010100000021221212222211112112111112211221111222121222221121212211222221111121221111111111111111", "positions_angstrom": [[0.923, 7.425, 16.755], [7.036, 5.868, 14.521], [9.352, 10.062, 10.894], [1.089, 0.988, 10.733], [9.668, 5.108, 11.327], [9.54, 3.49, 13.367], [4.453, 9.65, 6.987], [9.373, 2.33, 10.946], [8.537, 1.467, 6.538], [8.77, 7.418, 10.474], [3.754, 6.786, 12.346], [7.376, 3.233, 5.225], [0.946, 4.693, 7.227], [1.533, 9.788, 15.025], [5.495, 0.094, 10.769], [6.876, 3.673, 9.148], [5.668, 2.308, 6.75], [5.21, 9.274, 11.698], [1.879, 2.452, 10.664], [7.638, 4.477, 6.266], [7.455, 4.841, 10.137], [6.962, 2.119, 9.667], [7.037, 1.801, 6.01], [3.736, 7.984, 9.046], [9.929, 3.583, 11.838], [9.973, 0.937, 10.305], [4.227, 7.091, 6.639], [0.634, 2.072, 6.818], [2.06, 8.692, 7.12], [0.598, 8.205, 11.536], [4.749, 6.547, 13.658], [4.334, 6.147, 10.934], [5.61, 9.705, 13.192], [1.053, 3.435, 11.741], [10.009, 6.205, 14.707], [10.15, 5.696, 7.25], [10.243, 7.494, 15.631], [1.544, 3.213, 7.556], [5.978, 0.838, 9.397], [6.539, 0.26, 5.633], [0.088, 8.867, 8.952], [5.784, 6.479, 8.615], [7.687, 3.846, 7.764], [4.573, 2.698, 7.876], [5.489, 5.297, 14.424], [4.945, 7.166, 9.822], [0.469, 8.68, 7.37], [9.09, 5.178, 6.125], [5.9, 8.143, 10.723], [5.279, 3.87, 8.79], [3.745, 8.435, 12.036], [10.352, 9.984, 6.594], [3.277, 2.618, 11.394], [9.986, 8.568, 10.473], [9.738, 0.863, 8.725], [1.214, 3.652, 16.166], [5.798, 6.813, 7.008], [8.782, 5.824, 10.161], [4.536, 1.378, 8.832], [9.944, 0.983, 7.124], [3.575, 8.362, 7.456], [8.785, 8.039, 16.256], [6.461, 5.6, 6.179], [1.495, 0.372, 13.881], [6.073, 9.755, 6.85], [1.381, 10.331, 16.668], [9.519, 5.755, 8.744], [6.605, 8.215, 6.698], [3.15, 3.108, 7.215], [6.627, 10.364, 8.265], [1.504, 2.949, 9.144], [10.481, 7.232, 6.853], [4.718, 1.273, 20.958], [1.879, 3.433, 14.722], [1.215, 7.994, 22.347], [1.213, 9.248, 20.764], [10.106, 10.497, 19.1], [6.464, 5.409, 21.247], [2.979, 8.988, 15.088], [1.218, 6.522, 20.96], [6.464, 4.035, 22.717], [8.211, 9.25, 20.764], [9.965, 5.411, 21.247], [4.717, 2.742, 22.349], [6.952, 7.827, 18.359], [1.262, 9.335, 18.598], [8.732, 4.538, 14.927], [10.228, 7.914, 18.893], [8.214, 6.525, 20.957], [4.065, 1.273, 15.498], [4.83, 6.924, 17.573], [1.218, 3.996, 20.767], [4.236, 2.931, 17.579], [9.374, 2.521, 18.551], [6.752, 6.8, 16.577], [1.171, 6.25, 18.459], [3.199, 1.217, 17.332], [2.967, 1.595, 22.775], [2.964, 4.036, 22.726], [0.254, 8.768, 14.74], [5.798, 2.608, 15.876], [9.96, 1.596, 22.774], [2.967, 6.846, 22.775], [5.344, 5.054, 16.116], [4.426, 9.898, 17.236], [4.853, 9.882, 15.067], [8.191, 5.346, 16.871], [6.464, 9.286, 22.722], [8.215, 1.278, 20.949], [4.715, 6.524, 20.956], [10.086, 3.438, 16.059], [9.962, 0.16, 21.248], [4.638, 4.856, 18.226], [6.464, 6.844, 22.774], [9.965, 6.846, 22.773], [4.721, 9.249, 20.762], [4.712, 3.997, 20.766], [2.964, 0.16, 21.247], [6.473, 10.2, 19.183], [8.365, 10.466, 17.351], [1.214, 1.273, 20.964], [5.036, 8.736, 18.7], [4.716, 7.994, 22.347], [10.045, 5.189, 19.097], [2.965, 9.287, 22.716], [8.215, 2.744, 22.343], [8.524, 9.005, 18.757], [6.42, 5.121, 19.083], [8.215, 4.002, 20.761], [6.47, 1.593, 22.772], [8.214, 7.994, 22.348], [9.963, 4.037, 22.719], [6.467, 0.157, 21.247], [1.642, 4.973, 16.958], [7.253, 3.263, 14.821], [8.082, 9.982, 15.495], [8.234, 4.122, 18.516], [9.453, 0.81, 15.202], [1.215, 2.746, 22.351], [2.948, 5.34, 19.147], [2.966, 5.408, 21.252], [9.96, 9.287, 22.72], [6.889, 2.861, 17.544], [6.316, 8.55, 15.624], [2.747, 0.235, 19.084], [7.272, 1.218, 18.37], [2.469, 5.879, 12.711], [2.89, 3.833, 13.044], [0.183, 1.776, 14.084], [2.643, 7.917, 18.642], [0.605, 3.077, 19.232], [10.013, 1.385, 17.094], [3.028, 7.662, 16.586], [0.67, 6.659, 12.575], [4.791, 3.923, 13.928], [1.482, 2.368, 17.231], [6.494, 0.689, 15.48], [1.492, 9.818, 12.168]]}, "structure_after_r2SCAN": {"cell_angstrom": [10.5, 10.5, 28.0], "elements": "O O O O O O O O O O Si O O Si O Si O Si Si Si O O Si O Si Si O O O O O O O O O Si Si Si Si O O O O Si Si Si Si O O O O O O Si O Si Si Si O Si Si O O O Si O O O O O O O O O Hf O O Hf O O O O Hf Hf O Hf Hf O O O O O O O Hf Hf Hf O O O Hf O O O O Hf O O O O O Hf Hf O O O O Hf O O O Hf Hf O O Hf Hf O O O Hf O Hf O O Hf Hf O Hf O Hf O O O O Li O Sc Li O Li Sc Li Li O O O Li", "tags": "11111101011001100110110011000111111010000000110010101101010001010100000021221212222211112112111112211221111222121222221121212211222221111121221111111111111111", "positions_angstrom": [[1.076, 7.454, 16.498], [7.149, 5.936, 14.291], [9.39, 10.041, 10.909], [1.138, 0.946, 10.679], [9.701, 5.077, 11.293], [9.701, 3.44, 13.313], [4.453, 9.65, 6.987], [9.43, 2.309, 10.914], [8.537, 1.467, 6.538], [8.794, 7.408, 10.5], [3.782, 6.808, 12.32], [7.376, 3.233, 5.225], [0.946, 4.693, 7.227], [1.709, 9.805, 14.779], [5.497, 0.077, 10.741], [6.876, 3.673, 9.148], [5.668, 2.308, 6.75], [5.278, 9.235, 11.631], [1.935, 2.401, 10.616], [7.638, 4.477, 6.266], [7.459, 4.843, 10.137], [6.963, 2.12, 9.666], [7.037, 1.801, 6.01], [3.736, 7.984, 9.046], [10.015, 3.56, 11.778], [10.014, 0.905, 10.295], [4.227, 7.091, 6.639], [0.634, 2.072, 6.818], [2.06, 8.692, 7.12], [0.67, 8.173, 11.484], [4.823, 6.591, 13.584], [4.337, 6.14, 10.911], [5.806, 9.612, 13.081], [1.135, 3.422, 11.664], [10.123, 6.266, 14.445], [10.15, 5.696, 7.25], [10.39, 7.545, 15.386], [1.544, 3.213, 7.556], [5.978, 0.838, 9.397], [6.539, 0.26, 5.633], [0.088, 8.867, 8.952], [5.784, 6.479, 8.615], [7.687, 3.846, 7.764], [4.573, 2.698, 7.876], [5.618, 5.308, 14.235], [4.941, 7.158, 9.803], [0.469, 8.68, 7.37], [9.09, 5.178, 6.125], [5.948, 8.111, 10.659], [5.279, 3.87, 8.79], [3.791, 8.456, 11.976], [10.352, 9.984, 6.594], [3.346, 2.558, 11.315], [10.019, 8.548, 10.474], [9.738, 0.863, 8.725], [1.3, 3.672, 15.983], [5.798, 6.813, 7.008], [8.793, 5.818, 10.164], [4.536, 1.378, 8.832], [9.944, 0.983, 7.124], [3.575, 8.362, 7.456], [8.962, 8.103, 16.039], [6.461, 5.6, 6.179], [1.703, 0.37, 13.62], [6.073, 9.755, 6.85], [1.552, 10.374, 16.401], [9.519, 5.755, 8.744], [6.605, 8.215, 6.698], [3.15, 3.108, 7.215], [6.627, 10.364, 8.265], [1.504, 2.949, 9.144], [10.481, 7.232, 6.853], [4.875, 1.273, 20.665], [1.934, 3.343, 14.545], [1.373, 7.994, 22.055], [1.37, 9.248, 20.471], [10.269, 10.5, 18.784], [6.622, 5.41, 20.954], [3.137, 8.983, 14.872], [1.375, 6.523, 20.667], [6.621, 4.035, 22.424], [8.369, 9.25, 20.472], [10.122, 5.411, 20.954], [4.875, 2.743, 22.056], [7.101, 7.831, 18.148], [1.432, 9.336, 18.313], [8.841, 4.601, 14.738], [10.392, 7.919, 18.633], [8.372, 6.526, 20.664], [4.199, 1.3, 15.258], [4.97, 6.94, 17.329], [1.376, 3.997, 20.475], [4.389, 2.941, 17.33], [9.472, 2.49, 18.347], [6.864, 6.832, 16.361], [1.332, 6.264, 18.194], [3.323, 1.261, 17.08], [3.124, 1.595, 22.482], [3.122, 4.036, 22.433], [0.424, 8.798, 14.486], [5.937, 2.625, 15.622], [10.118, 1.596, 22.482], [3.125, 6.846, 22.482], [5.494, 5.053, 15.909], [4.573, 9.953, 17.006], [5.003, 9.904, 14.909], [8.334, 5.412, 16.636], [6.622, 9.286, 22.43], [8.373, 1.278, 20.656], [4.873, 6.525, 20.663], [10.166, 3.531, 15.946], [10.12, 0.16, 20.955], [4.797, 4.852, 17.985], [6.621, 6.844, 22.481], [10.123, 6.846, 22.48], [4.879, 9.249, 20.47], [4.87, 3.998, 20.473], [3.122, 0.16, 20.954], [6.626, 10.229, 18.897], [8.476, 10.495, 17.076], [1.372, 1.273, 20.671], [5.195, 8.76, 18.435], [4.874, 7.994, 22.054], [10.218, 5.174, 18.805], [3.123, 9.287, 22.423], [8.373, 2.744, 22.051], [8.689, 9.001, 18.449], [6.591, 5.132, 18.805], [8.373, 4.002, 20.469], [6.627, 1.593, 22.479], [8.372, 7.995, 22.056], [10.121, 4.038, 22.426], [6.625, 0.158, 20.954], [1.808, 5.019, 16.67], [7.325, 3.375, 14.541], [8.244, 10.035, 15.21], [8.403, 4.133, 18.244], [9.649, 0.839, 14.983], [1.373, 2.746, 22.059], [3.098, 5.34, 18.87], [3.124, 5.408, 20.959], [10.118, 9.288, 22.427], [7.048, 2.88, 17.263], [6.483, 8.615, 15.49], [2.897, 0.246, 18.813], [7.471, 1.265, 18.145], [2.508, 5.899, 12.7], [2.973, 3.83, 12.912], [0.429, 1.785, 13.895], [2.803, 7.924, 18.374], [0.739, 3.107, 18.934], [10.146, 1.354, 16.904], [3.172, 7.589, 16.291], [0.705, 6.665, 12.596], [4.875, 3.967, 13.718], [1.592, 2.415, 17.068], [6.657, 0.74, 15.183], [1.694, 9.761, 11.976]]}, "run_times": ["melt and quench of 2 cells with the learned potential PET-MAD, 64 runs (158 atoms): 2,094 to 6,253 s each on 4 vCPUs (AMD EPYC, Intel Xeon).", "r²SCAN relaxation, 127 runs (158 atoms): 86 to 1,004 s each on 16 vCPUs (AMD EPYC, Intel Xeon).", "HSE06 single point, 4 runs (158 atoms): 359 to 595 s each on 16 vCPUs (AMD EPYC, Intel Xeon)."]}